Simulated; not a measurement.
{"formula": "BaLa2TiN4", "space_group": "Cmcm", "property": "effective masses", "method": {"name": "r²SCAN without spin–orbit coupling or phonons, as the bare bands' conductivity masses, averaged over each edge's carriers at 300 K", "program": "The DFT code and BoltzTraP2 26.3.1", "known_error": "We have no test on bands as narrow as its holes', whose masses depend strongly on the functional, and whose real carriers often hop as small polarons, while in our tests the electrons' masses of 12 semiconductors were 8% off HSE06's."}, "notes": ["A carrier's mass is the harmonic mean over directions.", "The distance to the next band is the least at one k-point, among the states within 0.1 eV of the edge.", "Coordinates of k are in the reciprocal axes of the conventional cell.", "The remaining notes are on the crystal's structure and ground state.", "The gap in r²SCAN is typically 20 to 30% too narrow, by our tests."], "values": {"electron_mass_mₑ": 0.55, "electron_masses_by_direction_mₑ": {"along a": 0.42, "along b": 0.59, "along c": 0.72}, "electron_density_of_states_mass_mₑ": 0.62, "effective_density_of_conduction_states_at_300_K_per_cm3": 1.2e+19, "conduction_bottom_at": "zone-boundary point k = (0, 1, 0)", "distance_to_the_next_conduction_band_eV": 0.43, "hole_mass_mₑ": 3.2, "hole_masses_by_direction_mₑ": {"along a": 1.4, "along c": 5.9, "along b": 20}, "hole_density_of_states_mass_mₑ": 5.1, "effective_density_of_valence_states_at_300_K_per_cm3": 2.9e+20, "valence_top_at": "zone-boundary point k = (0.5, 0.5, 0)", "distance_to_the_next_valence_band_eV": 0.0}, "structure": {"cell": {"a": 3.668, "b": 12.77, "c": 12.498}, "sites": [["Ba", "4c", 0, 0.1021, 0.25], ["La", "8f", 0, 0.3705, 0.0391], ["Ti", "4c", 0, 0.8266, 0.25], ["N", "4a", 0, 0, 0], ["N", "4c", 0, 0.3981, 0.25], ["N", "8f", 0, 0.2582, 0.6278]], "relaxed_in": "r²SCAN", "starting_structure": "a calculated one from the Alexandria database"}, "ground_state": {"method": "r²SCAN", "program": "dft", "energy_above_hull_meV_per_atom": 35, "magnetic_order": "none"}, "run_times": {"this_property": ["r²SCAN single point with band energies, 5 runs (16 atoms, 40 k-points): from 14 s (bands at 50 k-points) to 21 s (bands at 320 k-points) on 16 vCPUs (AMD EPYC), summing to 93 s.", "r²SCAN single point with band energies (16 atoms, 40 k-points, bands at 18 k-points): 15 s on 4 vCPUs (AMD EPYC).", "BoltzTraP2, band interpolation and Boltzmann transport (16 atoms, 6 bands, 482 irreducible k-points): 14 s on 4 vCPUs (Intel Xeon).", "Together these used 27 vCPU-minutes."]}}